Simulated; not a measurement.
{"material": "AlN with Sc on 41.7% of the cation sites, as a (0001) film at +2% biaxial strain", "wanted": "its permittivity, stiffness and piezoelectric constants", "series": ["AlN with n Sc on cation sites, in a cell of 48 formula units, as a film at +2% strain: the number n changes", "AlN with 20 Sc on cation sites, in a cell of 48 formula units, as a film: the strain changes"], "method": "Plane-wave PAW DFT in our DFT code, at 0 K, in a neutral periodic cell of 48 formula units, Al28Sc20N48, with a smooth cutoff centred at 570 eV (510 in HSE06). Structures were searched with the learned potential PET-MAD, and relaxed on the forces of r²SCAN+rVV10. The cations are in one fixed quasi-random arrangement. The film is a bulk cell with no surfaces, whose plane is held at this strain from the same composition's stress-free wurtzite phase (positive is tensile). Its height is free. Values in r²SCAN, PBEsol and LDA are each relaxed again in that functional, on its own lattice. Gaps are between the last filled and the first empty level on four k-points that include Γ, after a search for lower electronic states, and HSE06's are on the r²SCAN+rVV10 structures. Optical permittivities and Born charges are by perturbation theory, on k-points that our DFT code refines. The ions' harmonic response, the stiffness and the Berry phases are by finite differences on the k-point (¼, ¼, ¼).", "definitions": "Permittivities are relative and at fixed strain, stiffnesses are at fixed field, and piezoelectric constants are the proper ones. All are those of one domain, with no part from moving walls, hopping defects or a change of phase. Axis 3 is c, from a cation to the anion that it bonds along c, and the tensors are averaged about it. d33f = e33/C33 and e31f = e31 − e33·C13/C33 are a clamped film's, kt² = e33²/(e33² + ε₀·ε33·C33), and the sound speed is the longitudinal one at open circuit. Stiffnesses are the slopes of the stress in the strained state, and C13 is that of σ3. The effective polar frequency is that at which one vibration with all the Born charges' strength would give the ions' part of the permittivity. The shifts are means along axis 3, for a field or a strain along it, and linearity is tested only there. Coordinations are Hoppe's effective ones.", "known_errors": ["Mean errors of r²SCAN+rVV10 against measurements at room temperature, with marks that were set beforehand: undoped wurtzites' stiffness, 5% on 15 values (mark 10%); undoped wurtzites' piezoelectric constants, 17% on 6 values (mark 20%); undoped wurtzites' static permittivity, 8% on 5 values (mark 15%); AlScN's stiffness, 5% on 14 values (mark 10%) and 8% on 6 changes with doping (mark 50%); AlScN's piezoelectric constants e, 10% on 11 values (mark 20%) and 22% on 2 changes with doping (mark 50%); AlScN's piezoelectric constants d, 13% on 7 values (mark 30%); d33 in wurtzite alloys other than AlScN, 57% on 4 values (mark 30%), which misses; their gain in d33, 37% on 6 changes with doping (mark 50%); AlN alloys' coupling, 36% on 7 values (mark 30%) and 65% on 2 changes with doping (mark 50%), which misses; AlN alloys' sound speed, 6% on 5 values (mark 7%) and 20% on 3 changes with doping (mark 50%); AlN alloys' static permittivity, 19% on 8 values (mark 20%); wurtzites' optical permittivity, 12% on 11 values (mark 10%) and 37% on 5 changes with doping (mark 50%), which misses.", "For AlN and its alloys alone, the sizes were off by these amounts: static permittivity −35 to +15% (9 values); constants e −13 to +24% (14 values); constants d −22 to +28% (9 values); coupling −4 to +94% (7 values); stiffness −16 to +14% (19 values); optical permittivity −6 to −3% (3 values).", "Most alloys' measured values are films' or resonators', and laboratories differ by up to about half, so that error may not all be the method's. Strained films, GaN's piezoelectric constants and hosts other than AlN, GaN and ZnO weren't checked against measurements.", "Against denser k-meshes, in three alloys, the semilocal permittivities, stiffnesses and e33 moved by 0.2% at most, and the shears' e by under 2%.", "In 8 polar cells VASP, along our DFT code's patterns of shifts, differed on average by 12.6% in the ions' part of ε33, 1.2% in e33 and 0.3% in C33.", "In 12 nitride alloys, the standard deviation between two or three quasi-random arrangements was 0 to 8% in e33, 1 to 12% in d33f and 0 to 5% in ε33."], "doubts": ["Some of these results are doubtful; see the notes after them."], "phases": {"wurtzite": {"static_permittivity_33": {"r²SCAN+rVV10": 17.65, "r²SCAN": 17.07, "PBEsol": 20.6, "LDA": 21.69}, "static_permittivity_11": {"r²SCAN+rVV10": 10.07, "r²SCAN": 10.11, "PBEsol": 10.65, "LDA": 10.48}, "optical_permittivity_33": {"r²SCAN+rVV10": 5.55, "r²SCAN": 5.5, "PBEsol": 6.18, "LDA": 6.2}, "optical_permittivity_11": {"r²SCAN+rVV10": 5.21, "r²SCAN": 5.18, "PBEsol": 5.69, "LDA": 5.68}, "e33_C_per_m2": {"r²SCAN+rVV10": 3.93, "r²SCAN": 3.73, "PBEsol": 4.49, "LDA": 4.97}, "e31_C_per_m2": {"r²SCAN+rVV10": -0.85, "r²SCAN": -0.78, "PBEsol": -0.97, "LDA": -1.09}, "e15_C_per_m2": {"r²SCAN+rVV10": -0.09, "r²SCAN": -0.09, "PBEsol": -0.09, "LDA": -0.09}, "d33f_pm_per_V": {"r²SCAN+rVV10": 31.39, "r²SCAN": 28.79, "PBEsol": 46.02, "LDA": 55.58}, "e31f_C_per_m2": {"r²SCAN+rVV10": -5.15, "r²SCAN": -4.64, "PBEsol": -7.36, "LDA": -9.48}, "thickness_coupling_kt2_percent": {"r²SCAN+rVV10": 44.1, "r²SCAN": 41.5, "PBEsol": 53.1, "LDA": 59.0}, "C33_GPa": {"r²SCAN+rVV10": 125, "r²SCAN": 129, "PBEsol": 98, "LDA": 89}, "C11_GPa": {"r²SCAN+rVV10": 288, "r²SCAN": 285, "PBEsol": 278, "LDA": 295}, "C12_GPa": {"r²SCAN+rVV10": 151, "r²SCAN": 144, "PBEsol": 157, "LDA": 174}, "C13_GPa": {"r²SCAN+rVV10": 137, "r²SCAN": 134, "PBEsol": 139, "LDA": 151}, "C44_GPa": {"r²SCAN+rVV10": 122, "r²SCAN": 119, "PBEsol": 121, "LDA": 132}, "sound_speed_along_c_km_per_s": {"r²SCAN+rVV10": 8.11, "r²SCAN": 8.09, "PBEsol": 7.77, "LDA": 7.83}, "gap_eV": {"r²SCAN+rVV10": 2.81, "r²SCAN": 2.96, "PBEsol": 2.14, "LDA": 1.88, "HSE06": 3.66}, "lattice_constants_A": {"r²SCAN+rVV10": [3.374, 4.791], "r²SCAN": [3.373, 4.831], "PBEsol": [3.385, 4.705], "LDA": [3.368, 4.599]}, "what_explains_them_in_r²SCAN+rVV10": {"c_over_a": 1.42, "mean_u": 0.4192, "least_and_most_buckling_of_a_column_A": [0.17, 0.51], "volume_per_cation_site_A3": 23.61, "density_g_per_cm3": 3.409, "by_element": {"Al": {"coordination": 3.9, "bond_A": 1.923, "bader_charge_e": 2.49, "born_charge_11_33_e": [2.67, 2.89], "shift_against_N_pm_per_MV_per_cm": 0.4, "shift_against_N_pm_per_percent_of_strain": 1.71}, "Sc": {"coordination": 4.1, "bond_A": 2.099, "bader_charge_e": 1.89, "born_charge_11_33_e": [3.01, 3.33], "shift_against_N_pm_per_MV_per_cm": 0.64, "shift_against_N_pm_per_percent_of_strain": 2.43}, "N": {"coordination": 3.8, "bond_A": 1.977, "bader_charge_e": -2.24, "born_charge_11_33_e": [-2.81, -3.07]}}, "mean_stress_in_the_plane_GPa": 3.6, "effective_polar_frequency_11_33_per_cm": [589, 407], "ions'_part_of_the_permittivity_33": {"linear": 12.11, "between fields of ±1 MV/cm": 12.11}, "with_the_ions_clamped": {"e33_C_per_m2": -0.3, "C33_GPa": 319}, "ions'_part_of_e33_C_per_m2": {"linear": 4.23, "between strains of ±0.5%": 4.24}}}}, "changes": {"from": "AlN with Sc on 41.7% of the cation sites, as a (0001) film at 0% biaxial strain", "the wurtzite phase's static permittivity along c": {"r²SCAN+rVV10": 3.58, "r²SCAN": 3.2, "PBEsol": 5.17, "LDA": 5.94, "methods_agree_on_the_sign": "yes"}, "the wurtzite phase's e33, in C/m²": {"r²SCAN+rVV10": 1.05, "r²SCAN": 1.03, "PBEsol": 1.32, "LDA": 1.44, "methods_agree_on_the_sign": "yes"}, "the wurtzite phase's d33 with its plane clamped, in pm/V": {"r²SCAN+rVV10": 14.25, "r²SCAN": 13.43, "PBEsol": 23.62, "LDA": 29.56, "methods_agree_on_the_sign": "yes"}, "the wurtzite phase's thickness coupling kt², in %": {"r²SCAN+rVV10": 15.7, "r²SCAN": 16.3, "PBEsol": 18.9, "LDA": 19.3, "methods_agree_on_the_sign": "yes"}, "the wurtzite phase's C33, in GPa": {"r²SCAN+rVV10": -43, "r²SCAN": -47, "PBEsol": -44, "LDA": -47, "methods_agree_on_the_sign": "yes"}}, "r²SCAN+rVV10_structure_of_the_wurtzite_phase": {"cell_A": [[10.122, 0.0, 0.0], [0.0, 11.688, 0.0], [0.0, 0.0, 9.581]], "fractional_positions": {"Al": "0.9981 0.0040 0.0024; 0.1656 0.2414 0.0018; 0.9939 0.0064 0.5082; 0.1508 0.2532 0.5080; 0.9949 0.1680 0.7584; 0.1568 0.4104 0.7580; 0.9938 0.6701 0.2619; 0.1570 0.9215 0.2577; 0.9911 0.4950 0.5134; 0.9957 0.6682 0.7458; 0.1596 0.9225 0.7526; 0.3343 0.1716 0.2647; 0.5028 0.4097 0.2663; 0.5124 0.2467 0.5082; 0.5027 0.7510 0.0069; 0.5109 0.9219 0.2577; 0.5052 0.9118 0.7516; 0.8343 0.2508 0.9987; 0.6761 0.0022 0.5121; 0.8346 0.2494 0.5127; 0.6760 0.1648 0.7554; 0.8310 0.4149 0.7546; 0.6618 0.4952 0.0021; 0.8375 0.9124 0.2611; 0.6809 0.5006 0.5080; 0.8316 0.7470 0.5100; 0.6719 0.6671 0.7603; 0.8412 0.9194 0.7467", "Sc": "0.0008 0.1607 0.2440; 0.1596 0.4121 0.2385; 0.9934 0.4994 0.9841; 0.1594 0.7589 0.9967; 0.1532 0.7563 0.4920; 0.3337 0.9999 0.9976; 0.4994 0.2519 0.9909; 0.3349 0.0009 0.4861; 0.3281 0.1660 0.7315; 0.5091 0.4181 0.7302; 0.3369 0.4963 0.9909; 0.3326 0.6704 0.2436; 0.3253 0.4916 0.4902; 0.5151 0.7520 0.4916; 0.3327 0.6729 0.7401; 0.6748 0.9956 0.9869; 0.6682 0.1627 0.2467; 0.8309 0.4179 0.2477; 0.8369 0.7551 0.9894; 0.6729 0.6641 0.2361", "N": "0.9955 0.9878 0.2002; 0.1784 0.2373 0.2004; 0.9928 0.1670 0.4625; 0.1426 0.4100 0.4579; 0.9996 0.0070 0.7042; 0.1452 0.2547 0.7046; 0.9982 0.1672 0.9603; 0.1630 0.4001 0.9619; 0.9957 0.5177 0.2005; 0.1526 0.7590 0.2267; 0.9835 0.6561 0.4648; 0.1486 0.9313 0.4530; 0.9965 0.4985 0.7173; 0.1512 0.7605 0.7148; 0.0005 0.6676 0.9403; 0.1543 0.9308 0.9508; 0.3368 0.0028 0.2291; 0.4899 0.2519 0.2162; 0.3312 0.1848 0.4712; 0.5196 0.4104 0.4724; 0.3347 0.9839 0.7107; 0.5168 0.2399 0.7090; 0.3229 0.1698 0.9467; 0.5100 0.4214 0.9447; 0.3436 0.4910 0.2287; 0.5032 0.7647 0.2126; 0.3323 0.6694 0.4718; 0.5210 0.9277 0.4554; 0.3161 0.4929 0.7175; 0.5192 0.7519 0.7086; 0.3408 0.6743 0.9732; 0.5029 0.9038 0.9491; 0.6759 0.9869 0.2063; 0.8353 0.2505 0.1951; 0.6749 0.1644 0.4673; 0.8341 0.4108 0.4686; 0.6724 0.9996 0.7141; 0.8341 0.2501 0.7121; 0.6786 0.1700 0.9564; 0.8174 0.4100 0.9547; 0.6506 0.4889 0.2002; 0.8467 0.7573 0.2080; 0.6847 0.6570 0.4537; 0.8357 0.9152 0.4644; 0.6860 0.5109 0.7050; 0.8320 0.7526 0.7123; 0.6579 0.6592 0.9653; 0.8516 0.9243 0.9409"}}, "notes_on_the_results": {"doubts": ["The methods disagree widely on the wurtzite phase's d33 with its plane clamped, in pm/V: from 28.79 to 55.58."]}, "run_times": ["one phase's search with PET-MAD, and its r²SCAN+rVV10 relaxations in our DFT code (96 atoms): 173 s on 4 vCPUs (AMD EPYC).", "one phase's search with PET-MAD, and its r²SCAN+rVV10 relaxations in our DFT code (96 atoms): 137 s on 8 vCPUs (AMD EPYC).", "one phase's r²SCAN+rVV10 relaxations in our DFT code as a clamped film, with starts and steps from PET-MAD (96 atoms): 185 s on 4 vCPUs (AMD EPYC).", "r²SCAN+rVV10 relaxations and responses to fields and strains, for 1 phase, in our DFT code (96 atoms): 1,198 s on 8 vCPUs (AMD EPYC).", "the phases relaxed again in r²SCAN, in our DFT code, with steps from PET-MAD (96 atoms): 106 s on 4 vCPUs (AMD EPYC).", "r²SCAN relaxations and responses to fields and strains, for 1 phase, in our DFT code (96 atoms): 854 s on 8 vCPUs (AMD EPYC).", "the phases relaxed again in PBEsol, in our DFT code, with steps from PET-MAD (96 atoms): 114 s on 4 vCPUs (AMD EPYC).", "PBEsol relaxations and responses to fields and strains, for 1 phase, in our DFT code (96 atoms): 1,437 s on 8 vCPUs (AMD EPYC).", "the phases relaxed again in LDA, in our DFT code, with steps from PET-MAD (96 atoms): 125 s on 4 vCPUs (AMD EPYC).", "LDA relaxations and responses to fields and strains, for 1 phase, in our DFT code (96 atoms): 1,540 s on 8 vCPUs (AMD EPYC).", "HSE06 single points in our DFT code, with a search for lower electronic states (96 atoms): 13 s on one H200."]}